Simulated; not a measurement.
{"property": "hyperfine couplings of a paramagnetic defect, as ESR and ENDOR would see them", "host": "monoclinic HfO₂", "formula": "HfO2", "defect": "F on a site of O next to a vacancy of O", "symbol": "F_O–v_O", "charge": -2, "spin_S": "1/2", "method": "Every coupling is calculated by DFT, and not measured, in the plane-wave PAW program VASP 6.6.1 (a patched build), with the tensors as in Szász, Hornos, Marsman and Gali (Phys. Rev. B 88, 075202). Each is under its method's name: the screened hybrid HSE06; DD-PBE0, an unscreened hybrid with a share of 1/ε∞ = 0.22 of exact exchange (with ε∞ from r²SCAN in our DFT code); the meta-GGA r²SCAN; or the GGA PBEsol. With less exact exchange a trapped carrier tends to spread further. The cell has 144 sites, on r²SCAN's lattice from our DFT code, with the Γ point alone, a cutoff of 400 eV and the PAW files F, Hf_sv and O. The starting structure and the spin came from an earlier search over sites, shapes and spins, in r²SCAN and HSE06 in our DFT code. HSE06 relaxed it at that spin, aiming at forces under 0.05 eV/Å. Each method was then made self-consistent at that one structure and spin, from HSE06's orbitals. The contact term includes VASP's perturbative term for the core's polarisation at F and O, which VASP finds with a GGA's potential in every method. It leaves out the frozen core's polarisation at Hf. No quadrupole coupling is given for Hf, as the field gradient there depends too much on the PAW file or on spin–orbit coupling. The calculation is scalar-relativistic, with no spin–orbit coupling, and so has no g shift and no orbital term. It has no vibrations either. Nuclear spins, moments and abundances are from EasySpin's table, after Stone (IAEA INDC(NDS)-0658 and 0650).", "lab_check": "Couplings of a host's own d metal, or of a guest like it, with spin in its d shell are hardly checked, and may be as poor as those of other transition metals. For transition-metal guests' own nuclei, the method missed its check against 28 measured couplings: HSE06's median error in a coupling's size was 39%, with 8 within 30%. DD-PBE0's was 39%, r²SCAN's 51% and PBEsol's 48%. Even the 16 d³ and d⁵ ions of V to Fe, which have little orbital moment, were all too small in size in HSE06, by 30 to 57%. The 5 d⁷ and d⁸ ions of Co, Ni and Cu, whose orbital term is left out, were all too large, by 15 to 216%. For nuclei other than transition-metal guests' own, the method passed its check against 73 measured couplings of 45 centres: HSE06's median error in a coupling's size was 7%, with 65 within 30%. DD-PBE0's was 7%, r²SCAN's 10% and PBEsol's 19%. HSE06's median error in 16 measured quadrupole couplings' sizes was 8%, and 58 of 71 centres had the point group of their source's model. Signs weren't checked, and many of the measured values were read from abstracts or from others' tables. Another 8 measured centres have no finished calculation.", "known_error": "In tests in HSE06 on a few centres, the largest coupling of the atom with the most spin changed by up to 7% in a cell twice as large (5 centres, in SiC, AlN, Si₃N₄ and HfO₂), by up to 3% with a higher cutoff and finer grids (9 centres), and by under 1% when relaxed further (10). In the first two of those tests, weaker couplings changed by up to 11% and 6%. All of those were at the Γ point. For five more centres in smaller cells of InGaZnO₄, In₂O₃ and ZnO, three of them at a mean-value point, the higher cutoff and finer grids changed none by over 4%. In narrower gaps the spin reaches further, and the errors are larger: for Se⁺ in Si, in PBEsol, 512 sites on a mesh changed the nearest Si's coupling by about 20%, and a weaker one by over a factor of two. Each PAW file was tested on a few small radicals or free ions, against all-electron X2C in PySCF in the same functional, with the coupling's operator by our own code. Each isotope below has VASP's error in a for the worst test with s-like spin, and for the worst with pure p or d spin, whose a comes from polarisation alone, where there was such a test. Those errors are percentages of the all-electron HSE06 value, and a positive one lies on the side away from zero. With p or d spin, much of r²SCAN's and PBEsol's difference from HSE06 in a is this error in the core's treatment, so b and the atoms' spins compare the functionals more fairly. The field gradients weren't tested in that way. Quadrupole couplings of B, Zn, Ga, Ge and In may be somewhat off. Searching 61 defects again, with three times the random moves, found a lower state at 7 of their 183 stable charges (4%).", "definitions": "Couplings are for H = S·A·I, with the state's whole spin S, and include the sign of the isotope's magnetic moment. The isotropic part a is the contact term. The axial part b is half of the dipolar principal value of largest size, so an axial tensor has a + 2b along its axis and a − b across it. At g = 2, 28.0 MHz splits a line by 1 mT. Vzz is the electric field gradient's principal value of largest size, and η is |Vxx − Vyy|/|Vzz|. In the methods other than HSE06, b and Vzz are from the principal values whose axes lie nearest to HSE06's. An atom's spin is the net spin, in electrons, of all the space that is nearer to it than to any other atom, so a vacancy's is shared among its neighbours. The parts by angular momentum are those within its PAW sphere, which misses much of a diffuse orbital and can take in some of a neighbour's. Places are in Å from the defect's middle. They and the axes are in the Cartesian frame of the primitive cell below. A small v is a vacancy.", "notes": ["Spin lies in the d shell of Hf. Except in high-spin d⁵ and octahedral d³, the missing orbital term can change its couplings by up to a factor of three, or even their sign."], "structure_in_HSE06": {"in_words": "One F lies on a 3-fold site of O, with 3 Hf at 2.11 to 2.25 Å and 3 O at 2.51 to 2.68 Å. A 4-fold site of O is empty, 3.40 Å from the F.", "atoms_as_element_x_y_z_spin": ["F 1.45 0.16 -0.87 0.00", "Hf -0.05 -1.23 0.07 0.03", "Hf -1.96 1.22 -0.40 0.18", "Hf -0.40 0.87 2.34 0.22", "Hf 3.14 1.38 -0.55 0.00", "Hf -2.51 -1.66 2.07 0.08", "Hf 0.52 0.92 -2.76 0.00", "O 2.28 1.95 -2.42 0.00", "O 0.90 -0.63 1.80 0.03", "O -0.95 -0.25 -1.72 0.00", "O -1.93 -0.22 3.49 0.05", "O 1.72 -0.61 -3.42 0.00", "O 1.85 -2.35 0.19 0.00", "O -0.87 2.53 1.09 0.07", "O -0.95 -2.91 1.08 0.02", "O 4.11 -0.22 -1.76 0.00", "O 3.69 -0.13 0.85 0.00", "O 1.87 2.80 0.15 0.00", "O -3.77 0.19 -0.81 0.00", "O -3.29 -2.38 0.19 -0.01"]}, "spin_on_all_atoms_by_element": {"HSE06": {"F": 0.0, "Hf": 0.68, "O": 0.32}, "DD-PBE0": {"F": 0.0, "Hf": 0.68, "O": 0.32}, "r²SCAN": {"F": 0.0, "Hf": 0.68, "O": 0.32}, "PBEsol": {"F": 0.0, "Hf": 0.67, "O": 0.33}}, "isotopes": {"¹⁹F": {"I": "1/2", "γ/2π_MHz/T": 40.078, "natural_abundance_percent": 100.0, "tests_on_radicals": {"with s-like spin": {"all_electron_a_in_HSE06_MHz": 999, "VASP's_error_percent": {"HSE06": -1, "r²SCAN": 7, "PBEsol": 0}}, "with pure p spin": {"all_electron_a_in_HSE06_MHz": 153, "VASP's_error_percent": {"HSE06": 32, "r²SCAN": 205, "PBEsol": 59}}, "VASP's_error_in_b_in_HSE06_percent": 1}}, "¹⁷⁷Hf": {"I": "7/2", "γ/2π_MHz/T": 1.728, "Q_barn": 3.37, "natural_abundance_percent": 18.6, "tests_on_radicals": {"with pure d spin": "none", "with s-like spin": {"all_electron_a_in_HSE06_MHz": 511, "VASP's_error_percent": {"HSE06": 10, "r²SCAN": 10, "PBEsol": 12}}, "VASP's_error_in_b_in_HSE06_percent": -7}}, "¹⁷O": {"I": "5/2", "γ/2π_MHz/T": -5.774, "Q_barn": -0.0256, "natural_abundance_percent": 0.038, "tests_on_radicals": {"with s-like spin": {"all_electron_a_in_HSE06_MHz": -275, "VASP's_error_percent": {"HSE06": 3, "r²SCAN": 15, "PBEsol": 6}}, "with pure p spin": {"all_electron_a_in_HSE06_MHz": -58.8, "VASP's_error_percent": {"HSE06": 5, "r²SCAN": 69, "PBEsol": 19}}, "VASP's_error_in_b_in_HSE06_percent": 2}}}, "about_the_shells": "No symmetry was imposed on the runs. The approximate point group has those of the crystal's operations that keep the nearby atoms within 0.07 Å (0.2 Å in a flexible network, if its bonds match), and the main spins and their couplings within 15%, in HSE06 or on a mesh if one was run. Spins and tensors are averaged over it, since the supercell and its k-point often have less symmetry than the defect. Where they split like nuclei by more than that, the group found is too low. A shell is the nuclei of one element that lie about as far from the defect's middle and whose principal values match within about 5% of the largest, by symmetry or by chance. Its values are their mean, and its place, neighbours and axis are those of one of them. Only the defect's own atoms, those with the most spin and the most strongly coupled are given, and none that lies nearly as close to the defect's image in the next cell. The values are for one frozen structure, whose spin can be gathered on fewer atoms than ESR finds. A real centre that hops or tunnels between like distortions shows their average, and one on another of the host's sites may differ.", "approximate_point_group": "C1", "shells": [{"nucleus": "¹⁹F", "count": 1, "role": "the defect's own", "place_Å": "1.45 0.16 -0.87", "from_the_nearest_atom_with_the_most_spin_Å": 3.77, "neighbours": "3 Hf at 2.11 to 2.25 Å", "spin_on_each_atom": {"HSE06": 0.0, "DD-PBE0": 0.0, "r²SCAN": 0.001, "PBEsol": 0.001}, "isotropic_a_MHz": {"HSE06": 3.36, "DD-PBE0": 3.53, "r²SCAN": 6.04, "PBEsol": 5.38}, "core's_part_of_a_in_HSE06_MHz": 0.13, "axial_b_MHz": {"HSE06": -1.57, "DD-PBE0": -1.55, "r²SCAN": -1.66, "PBEsol": -0.97}, "principal_values_in_HSE06_MHz": [6.22, 3.64, 0.22]}, {"nucleus": "¹⁷⁷Hf", "count": 1, "place_Å": "-1.96 1.22 -0.40", "from_the_nearest_atom_with_the_most_spin_Å": 3.17, "neighbours": "6 O at 2.13 to 2.32 Å", "spin_on_each_atom": {"HSE06": 0.184, "DD-PBE0": 0.181, "r²SCAN": 0.184, "PBEsol": 0.163}, "spin_in_its_sphere_in_HSE06": {"s": 0.003, "p": 0.004, "d": 0.105}, "isotropic_a_MHz": {"HSE06": 87.8, "DD-PBE0": 87.0, "r²SCAN": 89.2, "PBEsol": 75.8}, "axial_b_MHz": {"HSE06": 7.6, "DD-PBE0": 7.67, "r²SCAN": 6.8, "PBEsol": 6.67}, "principal_values_in_HSE06_MHz": [103, 81.8, 78.7], "axis_of_b_in_HSE06": "-0.26 -0.23 0.94"}, {"nucleus": "¹⁷⁷Hf", "count": 1, "place_Å": "-2.51 -1.66 2.07", "from_the_nearest_atom_with_the_most_spin_Å": 3.3, "neighbours": "6 O at 2.06 to 2.27 Å", "spin_on_each_atom": {"HSE06": 0.079, "DD-PBE0": 0.08, "r²SCAN": 0.075, "PBEsol": 0.081}, "spin_in_its_sphere_in_HSE06": {"p": 0.001, "d": 0.063}, "isotropic_a_MHz": {"HSE06": -19.5, "DD-PBE0": -18.5, "r²SCAN": -25.4, "PBEsol": -12.7}, "axial_b_MHz": {"HSE06": -2.98, "DD-PBE0": -3.01, "r²SCAN": -2.65, "PBEsol": -2.38}, "principal_values_in_HSE06_MHz": [-25.5, -18.0, -15.1], "axis_of_b_in_HSE06": "0.18 -0.17 0.97"}, {"nucleus": "¹⁷⁷Hf", "count": 1, "place_Å": "0.12 3.91 -0.12", "from_the_nearest_atom_with_the_most_spin_Å": 3.95, "neighbours": "7 O at 2.06 to 2.23 Å", "spin_on_each_atom": {"HSE06": 0.022, "DD-PBE0": 0.022, "r²SCAN": 0.025, "PBEsol": 0.028}, "spin_in_its_sphere_in_HSE06": {"s": 0.001, "d": 0.021}, "isotropic_a_MHz": {"HSE06": 21.7, "DD-PBE0": 21.9, "r²SCAN": 19.0, "PBEsol": 21.3}, "axial_b_MHz": {"HSE06": -0.79, "DD-PBE0": -0.8, "r²SCAN": -0.79, "PBEsol": -0.9}, "principal_values_in_HSE06_MHz": [22.8, 22.3, 20.1], "axis_of_b_in_HSE06": "-0.37 0.61 0.71"}, {"nucleus": "¹⁷O", "count": 1, "place_Å": "-0.87 2.53 1.09", "from_the_nearest_atom_with_the_most_spin_Å": 2.13, "neighbours": "4 Hf at 2.08 to 2.26 Å", "spin_on_each_atom": {"HSE06": 0.074, "DD-PBE0": 0.074, "r²SCAN": 0.071, "PBEsol": 0.064}, "spin_in_its_sphere_in_HSE06": {"s": 0.001, "p": 0.018}, "isotropic_a_MHz": {"HSE06": -6.31, "DD-PBE0": -6.15, "r²SCAN": -10.5, "PBEsol": -2.98}, "core's_part_of_a_in_HSE06_MHz": 3.29, "axial_b_MHz": {"HSE06": -5.49, "DD-PBE0": -5.48, "r²SCAN": -5.43, "PBEsol": -4.48}, "principal_values_in_HSE06_MHz": [-17.3, -0.95, -0.68], "axis_of_b_in_HSE06": "0.70 0.66 -0.28", "quadrupole_coupling_eQVzz/h_MHz": {"HSE06": -0.97, "DD-PBE0": -0.97, "r²SCAN": -0.98, "PBEsol": -1.06}, "η_in_HSE06": 0.34}, {"nucleus": "¹⁷⁷Hf", "count": 1, "role": "the one with the most spin in HSE06", "place_Å": "-0.40 0.87 2.34", "neighbours": "6 O at 2.06 to 2.32 Å", "spin_on_each_atom": {"HSE06": 0.223, "DD-PBE0": 0.22, "r²SCAN": 0.217, "PBEsol": 0.19}, "spin_in_its_sphere_in_HSE06": {"s": 0.001, "p": 0.004, "d": 0.152}, "isotropic_a_MHz": {"HSE06": 1.31, "DD-PBE0": 1.27, "r²SCAN": -1.88}, "axial_b_MHz": {"HSE06": 6.64, "DD-PBE0": 6.68, "r²SCAN": 6.01, "PBEsol": 5.77}, "principal_values_in_HSE06_MHz": [14.6, -9.62, -1.05], "axis_of_b_in_HSE06": "0.95 -0.04 0.30"}, {"nucleus": "¹⁷O", "count": 1, "place_Å": "-3.80 2.01 2.86", "from_the_nearest_atom_with_the_most_spin_Å": 3.63, "neighbours": "3 Hf at 2.02 to 2.11 Å", "spin_on_each_atom": {"HSE06": 0.043, "DD-PBE0": 0.043, "r²SCAN": 0.04, "PBEsol": 0.035}, "spin_in_its_sphere_in_HSE06": {"s": 0.001, "p": 0.007}, "isotropic_a_MHz": {"HSE06": -7.42, "DD-PBE0": -7.31, "r²SCAN": -8.5, "PBEsol": -4.58}, "core's_part_of_a_in_HSE06_MHz": 1.13, "axial_b_MHz": {"HSE06": -1.95, "DD-PBE0": -1.94, "r²SCAN": -2.08, "PBEsol": -1.34}, "principal_values_in_HSE06_MHz": [-11.3, -5.48, -5.45], "axis_of_b_in_HSE06": "-0.55 0.65 0.53", "quadrupole_coupling_eQVzz/h_MHz": {"HSE06": 1.07, "DD-PBE0": 1.03, "r²SCAN": 0.85, "PBEsol": 0.74}, "η_in_HSE06": 0.7}, {"nucleus": "¹⁷O", "count": 1, "place_Å": "-1.93 -0.22 3.49", "from_the_nearest_atom_with_the_most_spin_Å": 2.2, "neighbours": "4 Hf at 2.10 to 2.26 Å", "spin_on_each_atom": {"HSE06": 0.046, "DD-PBE0": 0.046, "r²SCAN": 0.046, "PBEsol": 0.041}, "spin_in_its_sphere_in_HSE06": {"p": 0.009}, "isotropic_a_MHz": {"HSE06": -3.2, "DD-PBE0": -3.11, "r²SCAN": -6.25, "PBEsol": -0.92}, "core's_part_of_a_in_HSE06_MHz": 1.72, "axial_b_MHz": {"HSE06": -2.59, "DD-PBE0": -2.61, "r²SCAN": -2.48, "PBEsol": -2.47}, "principal_values_in_HSE06_MHz": [-8.38, -1.02, -0.2], "axis_of_b_in_HSE06": "0.68 -0.66 0.33", "quadrupole_coupling_eQVzz/h_MHz": {"HSE06": -0.95, "DD-PBE0": -0.94, "r²SCAN": -0.94, "PBEsol": -0.93}, "η_in_HSE06": 0.24}], "agreement_between_methods": {"about": "Each is against HSE06. The overlap is 1 − Σ|s − s′|/Σ(|s| + |s′|) over all atoms, and is 1 where their spins are the same. The counts and the mean are over the shells above that have a principal value of 5 MHz or more in HSE06, and the mean is of the changes' sizes, in the principal value whose axis lies nearest to that of HSE06's largest. DD-PBE0 has nearly HSE06's share of exact exchange in this host, so their agreement is little test.", "DD-PBE0": {"overlap_of_the_atoms'_spins": 0.99, "shells_with_the_same_sign_of_a": "8 of 8", "same_strongest_shell": true, "mean_change_in_the_largest_principal_value_percent": 1}, "r²SCAN": {"overlap_of_the_atoms'_spins": 0.97, "shells_with_the_same_sign_of_a": "7 of 8", "same_strongest_shell": true, "mean_change_in_the_largest_principal_value_percent": 22}, "PBEsol": {"overlap_of_the_atoms'_spins": 0.9, "shells_with_the_same_sign_of_a": "8 of 8", "same_strongest_shell": true, "mean_change_in_the_largest_principal_value_percent": 22}}, "host_crystal": {"space_group": "P2_1/c", "primitive_cell_Å": ["5.1136 0.0000 -0.0068", "0.0000 5.1816 0.0000", "-0.8647 0.0000 5.2237"], "supercell_matrix": [[-1, 2, -1], [1, 2, 1], [2, -1, -1]], "nearest_image_Å": 12.4}, "run_times": ["a rough start in PBEsol or PBEsol+U, an HSE06 relaxation, and the couplings in HSE06 and then in the three other methods, in VASP (143 atoms): 6,873 s on 16 vCPUs (AMD EPYC)."]}